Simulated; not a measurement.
{"formula": "RbCeCr2O8", "space_group": "C2/m", "property": "relaxed structure and formation energy", "method": {"name": "r²SCAN+U (U = 1 eV on Ce and 1 eV on Cr)", "program": "dft", "known_error": "On oxides and halides of Ce and uranium in our tests, it missed measured formation enthalpies by 0.04 eV per atom on average."}, "notes": ["A learned potential took the relaxation's first steps, and DFT finished it. No distortion of lower symmetry was looked for, except any that an order of spins or orbitals brings, so the crystal may be unstable against one.", "The hull is built from a list of measured and predicted phases of these elements, in the same method. Most of those were relaxed by a learned potential and then loosely by DFT, which in a few left the potential's cell as it was.", "The energies of the metals with a U, and of O₂, F₂ and Cl₂, each have a shift that is fitted to measured formation enthalpies.", "A label such as O1 counts that element's sites, in the structure's order.", "The formation energy is relative to bcc Rb, Ce's fitted energy, Cr's fitted energy and O₂'s fitted energy.", "Our list of phases has no other structure of this formula, so none was compared.", "The electrons with a U may settle in several states, and this is the lowest that a search found in this cell. The moment on Ce is the spin alone, without the orbital moment, which opposes the spin and is usually larger.", "In our tests on UO₂, CeO₂ and CeF₃, the gap in r²SCAN+U was about 1 to 3 eV too narrow (against the measured gaps in Chen and Kaltsoyannis, J. Phys. Chem. C 126, 11426, 2022; Lukens et al., Chemical Science, 2023; and Itoh et al., Journal of Luminescence, 2009).", "r²SCAN+U can choose the wrong magnetic order, or give one to a crystal that really has none."], "caution": "Some of these results are doubtful; see the notes after them.", "values": {"formation_energy_eV_per_atom": -2.307, "energy_above_hull_meV_per_atom": 59, "band_gap_eV": 0.24, "gap_is_direct": false, "least_direct_gap_eV": 0.26, "density_g_per_cm3": 3.34, "volume_Å3_per_atom": 18.98, "magnetic_order": "ferromagnetic", "kind_of_order_is_decided_in_this_method": false, "net_moment_μB_per_formula_unit": 1.0, "dimensions_of_bonding": 3, "is_polar": false, "nearest_neighbours_Å": {"Cr–O": 1.6, "Ce–O": 2.36, "Rb–O": 2.95}, "neighbours": {"Rb": "10 O (4 at 2.95, 2 at 3.04 and 4 at 3.51 Å)", "Ce": "6 O (2 at 2.36 and 4 at 2.37 Å) [CeO₆ octahedron, angles 83 to 97°]", "Cr": "4 O (1 at 1.60, 1 at 1.65 and 2 at 1.66 Å) [CrO₄ tetrahedron]", "O1": "1 Cr at 1.65 Å and 1 Ce at 2.36 Å", "O2": "1 Cr at 1.60 Å and 3 Rb (1 at 3.04 and 2 at 3.51 Å)", "O3": "1 Cr at 1.66 Å, 1 Ce at 2.37 Å and 1 Rb at 2.95 Å"}, "shortest_distances_of_other_pairs_Å": {"Ce–Cr": 3.69, "Rb–Cr": 3.88}, "lowest_mixture_of_other_formulas": [{"formula": "RbCr3O8", "space_group": "C2/m", "share_of_atoms": 0.5, "formation_energy_eV_per_atom": -1.958, "structure_is_from": "the Materials Project"}, {"formula": "CeO2", "space_group": "Fm-3m", "share_of_atoms": 0.25, "formation_energy_eV_per_atom": -3.768, "structure_is_from": "the Materials Project"}, {"formula": "Rb2Cr2O7", "space_group": "C2/c", "share_of_atoms": 0.229, "formation_energy_eV_per_atom": -1.94, "structure_is_from": "the Materials Project"}, {"formula": "O2", "share_of_atoms": 0.021}], "energy_above_that_mixture_meV_per_atom": 59}, "structure": {"cell": {"a": 9.123, "b": 5.865, "c": 8.535, "beta": 93.92}, "sites": [["Rb", "2a", 0, 0, 0], ["Ce", "2c", 0, 0, 0.5], ["Cr", "4i", 0.3804, 0, 0.7216], ["O", "4i", 0.2537, 0, 0.574], ["O", "4i", 0.3093, 0, 0.8875], ["O", "8j", 0.0176, 0.2675, 0.2936]], "relaxed_in": "r²SCAN+U (U = 1 eV on Ce and 1 eV on Cr)", "before_relaxation": {"source": "a calculated one from the Alexandria database", "space_group": "C2/m", "cell": {"a": 9.658, "b": 5.897, "c": 8.455, "beta": 92.52}, "sites": [["Rb", "2a", 0, 0, 0], ["Ce", "2c", 0, 0, 0.5], ["Cr", "4i", 0.3605, 0, 0.7251], ["O", "4i", 0.2188, 0, 0.5977], ["O", "4i", 0.3106, 0, 0.9062], ["O", "8j", 0.044, 0.2629, 0.3096]]}}, "notes_on_the_results": {"notes": ["The lowest orders that were compared lie within 1 meV per magnetic atom of each other, so in this method the crystal would order only below about 10 K, if at all, unless other pairs of spins couple more strongly.", "Through its 6 O, Ce shares corners with 6 Cr. Through its 4 O, Cr shares corners with 3 Ce. That count leaves out Rb.", "The magnetic order is undecided, since the lowest states are too close to rank with confidence.", "Occupations of the f and d shells' natural orbitals, out of 1 for each spin, with U = 1 eV on Ce and 1 eV on Cr: Ce, majority 0.93, 0.04, 0.03 × 2, 0.01 × 2, 0.00 and minority 0.03 × 2, 0.02, 0.01 × 3, 0.00; Cr, majority 0.45 × 2, 0.44 × 2, 0.42 and minority 0.45, 0.44 × 2, 0.41 × 2.", "The band gap is indirect, from the zone-boundary point k = (1, 0, 0) to Γ. Both edges of the gap belong to the majority spin. The least direct gap within one spin lies at Γ. Here k is in the reciprocal axes of the conventional cell."]}, "run_times": {"relaxation_and_ground_state": ["The learned potential PET-OMat, first guess at the structure, which DFT may not use (12 atoms): 12 s on 4 vCPUs (AMD EPYC).", "r²SCAN+U single point, 10 runs (12 atoms): from 18 s (96 k-points, spin-polarised, light settings) to 2.6 min (48 k-points, spin-polarised) on 4 vCPUs, summing to 9.7 min.", "r²SCAN+U single point, 19 runs (spin-polarised): from 12 s (24 atoms, 48 k-points, light settings) to 1.9 min (24 atoms, 98 k-points) on 16 vCPUs, summing to 12 min.", "r²SCAN+U search for the lowest filling of the orbitals, 2 runs (12 atoms, 16 k-points, spin-polarised, light settings): 9 s to 4.0 min each on 4 vCPUs (AMD EPYC).", "r²SCAN+U relaxation (12 atoms, 180 k-points, spin-polarised, 13 steps): 6.3 min on 16 vCPUs (Intel Xeon).", "r²SCAN+U single point with band energies, 2 runs (12 atoms, 196 k-points, spin-polarised): 32 s (bands at 180 k-points) and 34 s (bands at 42 k-points) on 16 vCPUs.", "Together these used 6.1 vCPU-hours."]}}